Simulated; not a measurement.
{"formula": "C15H11Br2MnN3", "space_group": "C2/c", "property": "altermagnetism and spin splitting", "method": {"name": "r²SCAN+rVV10", "program": "dft", "known_error": "Its classing of a given order agreed with a second analysis for all 137 antiferromagnets in our tests, so it is as sure as the calculated order and structure."}, "notes": ["These values belong to the calculated collinear order, which may well not be the real one, and another order would have others.", "The remaining notes are on the crystal's structure and ground state.", "Without a U, the gap in r²SCAN+rVV10 of a compound with moments on an open d shell can be several times too narrow.", "r²SCAN+rVV10 can choose the wrong magnetic order, or give one to a crystal that really has none."], "caution": "The crystal's structure or ground state is in some doubt; see the notes after the results.", "values": {"is_altermagnet": false, "largest_spin_moment_within_a_sphere_μB": 4.1}, "structure": {"cell": {"a": 16.834, "b": 9.374, "c": 11.434, "beta": 127.38}, "sites": [["Mn", "4e", 0, 0.2458, 0.25], ["C", "4e", 0, 0.72, 0.25], ["C", "8f", 0.0496, 0.0574, 0.7105], ["C", "8f", 0.0499, 0.206, 0.707], ["C", "8f", 0.1019, 0.0348, 0.1724], ["C", "8f", 0.1362, 0.2672, 0.149], ["C", "8f", 0.1575, 0.0181, 0.6289], ["C", "8f", 0.1938, 0.2226, 0.1062], ["C", "8f", 0.2048, 0.0775, 0.0966], ["N", "4e", 0, 0.0131, 0.25], ["N", "8f", 0.0919, 0.176, 0.1819], ["H", "4e", 0, 0.6045, 0.25], ["H", "8f", 0.087, 0.2633, 0.6703], ["H", "8f", 0.124, 0.3798, 0.1551], ["H", "8f", 0.1633, 0.1317, 0.6182], ["H", "8f", 0.2275, 0.3019, 0.08], ["H", "8f", 0.2493, 0.0369, 0.0642], ["Br", "8f", 0.1251, 0.3901, 0.4733]], "relaxed_in": "r²SCAN+rVV10", "starting_structure": "a measured one from the Crystallography Open Database"}, "ground_state": {"method": "r²SCAN+rVV10", "program": "dft", "energy_above_hull_meV_per_atom": 187, "magnetic_order": "antiferromagnetic", "kind_of_order_is_decided_in_this_method": false}, "notes_on_the_results": {"notes": ["In the calculated order, spins are opposed in all of the Mn–Mn pairs at 6.72 Å and in all at 7.34 Å. The real crystal's pattern can be another.", "It isn't an altermagnet, since an inversion takes one spin's atoms to the other's, which makes the two spins' bands the same at every k-point. None of the orders that were searched is one.", "The remaining notes are on the crystal's structure and ground state.", "Its volume ends 5% smaller than in the measured structure from which it began. The calculation leaves out thermal and zero-point expansion.", "The magnetic order is undecided, since the lowest states are too close to rank with confidence.", "The gap depends on the order: in r²SCAN+rVV10 and on the same k-points, another state, with a net moment of 5.0 μB per formula unit, has a gap that is 0.09 eV narrower."]}}